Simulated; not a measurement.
{"formula": "Lu6WO12", "space_group": "R-3", "property": "large polarons", "method": {"name": "r²SCAN, by Fröhlich's model and Feynman's solution of it, from the band masses, the Born charges and the vibrations at Γ", "program": "dft", "known_error": "In our tests on six simple semiconductors and halides, the electrons' coupling lay within 20% of the value that follows from measurements in five (listed by Devreese, arXiv:cond-mat/0004497) and was half of it in CuCl (whose measured phonon we took from memory), and holes, edges of d or f bands and compounds of Pb, Bi or Po weren't tested."}, "notes": ["Spin–orbit coupling is left out. Where an edge is made of the levels of W, other than s levels, it can change that carrier's mass severalfold, and the other values change with the mass.", "r²SCAN puts lutetium's filled 4f level too high, which may make the holes too heavy. In our tests on 66 wide-gap oxides of Lu, their conductivity mass in r²SCAN was typically 1.5 times that on HSE06's bands, and in 20 it was over twice that.", "Masses are in electron masses, at the polar phonons' energy from each band edge, and α is the Fröhlich coupling. The model leaves out short-range forces, which can trap a carrier whatever its α.", "Here k is in the reciprocal vectors of the cell that is given.", "The remaining notes are on the crystal's structure and ground state.", "In a wide-gap oxide of Ti, V, Nb, Ta, Mo or W, the gap in r²SCAN is typically 0 to 15% below the measured edge of absorption, by our tests.", "With spin–orbit coupling a gap in r²SCAN is usually too narrow, so it needn't be nearer the real one than the gap without."], "structure": {"cell": {"a": 9.601, "c": 9.118}, "sites": [["Lu", "18f", 0.0394, 0.2535, 0.6422], ["W", "3a", 0, 0, 0], ["O", "18f", 0.0301, 0.2208, 0.3981], ["O", "18f", 0.0336, 0.1835, 0.8852]], "relaxed_in": "r²SCAN", "starting_structure": "a calculated one from the Alexandria database"}, "values": {"electron_frohlich_coupling": null, "electron_polaron_binding_meV": null, "electron_polaron_mass_m_e": null, "hole_frohlich_coupling": 4.9, "hole_polaron_binding_meV": 349, "hole_polaron_mass_m_e": null, "mean_longitudinal_polar_phonon_meV": 66}, "ground_state": {"method": "r²SCAN", "program": "dft", "energy_above_hull_meV_per_atom": 0, "magnetic_order": "none"}, "notes_on_the_results": {"notes": ["ε∞ is 4.39 and ε₀ is 23.7, and 1/ε∞ − 1/ε₀, as a mean over directions, is 0.185. The longitudinal polar modes that screen most lie between 32 and 86 meV.", "Electrons, at a point near k = (0.02, 0.92, 0.02): the conductivity mass is 6.3, and α uses ⟨√m⟩² = 6.6. Summed over the polar modes, α is 7.04, and with a mean phonon of 65 meV the length √(ħ/2mω) is 3.0 Å. The polaron is bound by 534 meV, and its mass is 120. With the band's anisotropy, the coupling adds to the polaron's mass, to first order, as α = 8.12 would in a round band. By direction and band, the masses run from about 3.3 to 16 or more, so one mass stands for them only roughly. The polaron's binding and mass are unsure, since so strongly coupled a carrier may well trap itself and hop, which a large polaron's model doesn't describe. None of these numbers for the electrons counts as a value, since in r²SCAN another valley at the zone-boundary point k = (0.5, 0.5, 0), or a flat stretch of the band, lies within 0.05 eV of their edge, and the model leaves that out.", "Holes, at a point near k = (0.4, −0.33, 0.23): the conductivity mass is 3.9, and α uses ⟨√m⟩² = 3.3. Summed over the polar modes, α is 4.90, and with a mean phonon of 66 meV the length √(ħ/2mω) is 4.2 Å. The polaron is bound by 349 meV, and its mass is 18. With the band's anisotropy, the coupling adds to the polaron's mass, to first order, as α = 5.84 would in a round band. By direction and band, the masses run from about 1.4 to 11 or more, so one mass stands for them only roughly. The polaron's mass counts as no value, since at so strong a coupling it rises steeply with any error in α, and the carrier may trap itself.", "Each band within 0.12 eV of an edge is calculated out to 0.4 Å⁻¹ from it, and interpolated smoothly between the calculated directions. The conductivity mass is from the carriers' mean squared speed in those bands, by Boltzmann's weights. Their kT is set to two fifths of the phonons' energy, so that a parabolic band's current would be carried at that energy.", "For the coupling and the range of masses, a band is taken as a parabola in each direction, which understates α and the polaron's mass where it flattens further out. Where it doesn't reach the phonons' energy, the parabola is fitted where it comes nearest to that, and is rough. In the coupling, a split-off band counts by its Boltzmann factor at 300 K, or is left out if it's over 0.04 eV away and flat in some direction. A polaron's mass is the conductivity mass times the factor that Feynman's whole solution gives for the ellipsoid that best fits its band."]}, "run_times": {"this_property": ["r²SCAN DFPT Γ-point phonons, permittivity and Born charges with their ground state (19 atoms, 54 k-points, 96-point k-mesh for the field's response in a reduced basis): 6.3 min on 16 vCPUs (AMD EPYC).", "r²SCAN single point with band energies, 2 runs (19 atoms, 54 k-points): 46 s (bands at 392 k-points) and 50 s (bands at 393 k-points) on 16 vCPUs (AMD EPYC).", "r²SCAN single point with band energies, 3 runs (19 atoms, 54 k-points): from 6 s (bands at 1 k-point) to 8 s (bands at 7 k-points) on 4 vCPUs (AMD EPYC), summing to 22 s.", "Together these used 2.1 vCPU-hours."]}}